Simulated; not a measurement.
{"formula": "CuZn2AlTe4", "space_group": "I-42m", "property": "point defect", "of": {"defect": "Co on Zn's site"}, "method": {"name": "r²SCAN+rVV10 supercell at one k-point, searched from several starting structures in PBEsol, corrected for its size, and set against HSE06's band edges", "program": "VASP 6.6.1, with our DFT code for the band edges and the permittivity, and pydefect 0.10.1 for the correction", "known_error": "Twenty-nine levels of Ti to Cu, nearly all in tetrahedral semiconductors, were 0.2 eV from measured ones on average, but both in gaps of over 3.5 eV were 0.8 too high; formation energies were 0.5 eV off for Schottky and Frenkel pairs, nearly all in halides, and a like calculation of neutral oxygen vacancies was 0.8 eV off."}, "notes": ["Charges from +3 to −3 were calculated, in a supercell of 48 atoms whose images lie 11.3 Å apart. There, at one mean-value k-point, away from Γ, VASP relaxed 32 defect structures with PBEsol, and then, with r²SCAN+rVV10, the best at each charge that the defect held. A relaxation stops, often at its first step in the second functional, once it is predicted to gain under 4 meV more in the first or 8 meV in the second, and that gain is counted. One that runs out of steps may have up to 50 meV left. The size correction (after Kumagai and Oba) uses a static permittivity of 10.2 to 10.3 by axis.", "Where Co has a partly filled d or f shell, its levels are less sure, since r²SCAN misplaces such a shell.", "Only the nearest neighbours are listed, so longer bonds may be left out.", "The remaining notes are on the crystal's structure and ground state.", "r²SCAN+rVV10 puts Cu's and Ag's filled d levels too high, so such a compound's gap is typically 0.6 to 1.1 eV too narrow, and can close.", "With spin–orbit coupling a gap in r²SCAN+rVV10 is usually too narrow, so it needn't be nearer the real one than the gap without."], "caution": "Some of these results are doubtful; see the notes after them.", "structure": {"cell": {"a": 6.049, "c": 12.053}, "sites": [["Cu", "2a", 0, 0, 0], ["Zn", "4d", 0, 0.5, 0.25], ["Al", "2b", 0, 0, 0.5], ["Te", "8i", 0.2457, 0.2457, 0.1226]], "relaxed_in": "r²SCAN+rVV10", "starting_structure": "a calculated one from the Alexandria database"}, "values": {"host_band_gap_eV": 2.26, "stable_charges": [0, -1], "transition_levels": [{"charges": "0/-1", "above_valence_band_eV": 1.29, "below_conduction_band_eV": 0.97}], "formation_energy_with_fermi_level_at_valence_band_top_eV": {"0": 0.33, "-1": 1.62, "-2": 4.44}, "formation_energy_with_fermi_level_in_mid_gap_eV": 0.33, "growth_for_these_energies": {"favours_the_defect": "most", "chemical_potentials_from_elements_at_0_K_eV": {"Co": -0.07, "Zn": -0.81}, "in_equilibrium_with": ["solid CuAlTe₂ from the Materials Project", "solid CoAl from the Materials Project", "solid ZnAl₂Te₄ from the Materials Project", "solid CuCo₂Te₄ (structure by analogy)"]}, "unpaired_electrons": {"0": 3, "-1": 2}, "capture_of_a_carrier": {"charge_before": -1, "captures": "hole", "zero_phonon_line_eV": 1.29, "relaxation_energy_eV": 0.13, "mean_phonon_energy_meV": 21, "huang_rhys_factor": 6.1, "classical_barrier_to_nonradiative_capture_eV": 2.57, "emission_peak_if_radiative_eV": 1.16, "emission_width_at_300_K_eV": 0.2}}, "ground_state": {"method": "r²SCAN+rVV10", "program": "our DFT code", "energy_above_hull_meV_per_atom": 0, "magnetic_order": "none"}, "notes_on_the_results": {"notes": ["Aligned by the mean electrostatic potential, HSE06's valence-band top lies 0.41 eV below r²SCAN+rVV10's, and its conduction-band bottom 0.16 eV above r²SCAN+rVV10's, whose gap is 1.70 eV with the supercell's settings. These values leave out spin–orbit coupling, which narrows the ground state's gap by 0.18 eV. Unless it is said below, a deep level stays put while those edges move, so its depth changes by that edge's shift.", "At a charge of 0, with three unpaired electrons and 86% of the atoms' spin on one Co, it has 4 Te at 2.59 Å, where Zn had 4 Te at 2.63 Å. At a charge of −1, with two unpaired electrons and 96% of the atoms' spin on one Co, it has 4 Te at 2.56 to 2.59 Å, where Zn had 4 Te at 2.63 Å.", "At a charge of −1 the defect can capture a hole from the valence-band top, which frees 1.29 eV. The atoms then move, by 2.7 amu^½ Å in mass-weighted distance, and give 0.13 eV to phonons, so the emission peaks at 1.16 eV. Of that relaxation, 0.04 eV is the correction for the cell's size, mostly for the ions' polarisation beyond it. The motion and its forces are only those within the cell. By the forces that set off that motion, the phonons' mean energy is 21 meV, and so the Huang–Rhys factor is 6.1. That makes the band 0.12 eV wide at half its height in the cold, and 0.20 eV at 300 K. The two states' parabolas cross 2.6 eV up, which is the classical barrier to capture without light. Any error in HSE06's gap passes into these energies. Stiff modes rule the phonons' mean energy, so the Huang–Rhys factor is a lower bound. This isn't the light of a transition within Co's own d or f shells, which wasn't calculated. In our tests in GaN, this method's emission peaks were 0.15 to 0.9 eV too low.", "These numbers aren't settled, and are only for information. With the Fermi level at the valence-band top, the formation energy came out at 2.38 eV at a charge of +3.", "With the Fermi level at the valence-band top, the formation energy is 7.61 eV at a charge of −3. By these runs that charge is never stable, and in a larger cell the defect may not keep it.", "With the Fermi level less than 0.63 eV below the conduction-band bottom its energy is below zero, so it would form until it had pushed the Fermi level back."]}, "run_times": {"this_property": ["Our DFT code, r²SCAN single point, 2 runs (8 atoms): 7 s (75 k-points) and 10 s (200 k-points) on 4 vCPUs (AMD EPYC).", "Our DFT code, r²SCAN single point with band energies, 3 runs (8 atoms, 75 k-points): from 7 s (bands at 13 k-points) to 11 s (bands at 49 k-points) on 4 vCPUs (AMD EPYC), summing to 27 s.", "Our DFT code, HSE06 single point with band energies (8 atoms, 75 k-points, bands at 4 k-points): 73 s on 16 vCPUs (AMD EPYC).", "Our DFT code, r²SCAN DFPT Γ-point phonons, permittivity and Born charges with their ground state (8 atoms, 75 k-points, 7×7×7 k-mesh for the density and further k-points of its own for the field's response): 34 s on 16 vCPUs (AMD EPYC).", "pydefect, finite-size charge corrections, 37 runs: 2 to 4 s each on 4 vCPUs, summing to 96 s.", "Its runs, timed or not, include those on the perfect crystal, and any on an element, but not those behind its hull of competing phases."]}}